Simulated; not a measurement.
{"formula": "Sc4PdPt2Ag", "space_group": "R-3m", "property": "plasma frequency and Fermi velocity", "method": {"name": "r²SCAN", "program": "The DFT code and BoltzTraP2 26.3.1", "known_error": "In our tests on 28 metals, its plasma frequencies missed the measured ones by 13% in the median and were mostly too high, most of all in the magnets Fe and FeSn, at 1.7 and 2.6 times the measured."}, "notes": ["BoltzTraP2 interpolated the bands from 1030 irreducible k-points. The sums over the Fermi surface are at 300 K, without spin–orbit coupling. The plasma frequency is Drude's, unscreened. All electrons are taken to have one mean free path λ, which isn't calculated. Correlations that make electrons heavier are left out."], "values": {"plasma_frequency_eV": 4.98, "rms_fermi_velocity_1e5_m_per_s": 5.47, "resistivity_times_mean_free_path_1e-16_ohm_m2": 11.5, "lowest_plasma_frequency_eV": 4.8, "highest_plasma_frequency_eV": 5.07, "resistivity_times_mean_free_path_along_best_axis_1e-16_ohm_m2": 11.1, "resistivity_times_mean_free_path_along_worst_axis_1e-16_ohm_m2": 12.3}, "structure": {"cell": {"a": 4.683, "c": 22.958}, "sites": [["Sc", "6c", 0, 0, 0.1227], ["Sc", "6c", 0, 0, 0.373], ["Pd", "3a", 0, 0, 0], ["Pt", "6c", 0, 0, 0.2498], ["Ag", "3b", 0, 0, 0.5]], "relaxed_in": "r²SCAN", "starting_structure": "a calculated one from the Alexandria database"}, "ground_state": {"method": "r²SCAN", "program": "dft", "energy_above_hull_meV_per_atom": 7, "magnetic_order": "none"}, "notes_on_the_results": {"notes": ["The plasma frequency is 5.07 eV in the ab plane and 4.80 along c, with a root mean square of 4.98. On their own k-mesh, these sums have 0.58 states per eV and atom at the Fermi level.", "The resistivity times λ is 11.1 × 10⁻¹⁶ Ω m² in the ab plane and 12.3 along c, with a harmonic mean of 11.5."]}, "run_times": {"this_property": ["r²SCAN single point with band energies, 2 runs (8 atoms, 338 k-points): 18 s (bands at 58 k-points) and 21 s (bands at 144 k-points) on 4 vCPUs (AMD EPYC).", "r²SCAN single point with band energies, 5 runs (8 atoms, 338 k-points): from 14 s (bands at 396 k-points) to 20 s (bands at 1,030 k-points) on 16 vCPUs (AMD EPYC), summing to 78 s.", "BoltzTraP2, band interpolation and Boltzmann transport, 4 runs (8 atoms): from 5 s (5 bands, 58 irreducible k-points) to 10 s (6 bands, 1,030 irreducible k-points) on 4 vCPUs (Intel Xeon), summing to 28 s.", "Together these used 25 vCPU-minutes."]}}